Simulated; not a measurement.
{"formula": "Bi2BrF5", "space_group": "Immm", "property": "effective masses", "method": {"name": "r²SCAN without spin–orbit coupling or phonons, as the bare bands' conductivity masses, averaged over each edge's carriers at 300 K", "program": "The DFT code and BoltzTraP2 26.3.1"}, "notes": ["A carrier's mass is the harmonic mean over directions.", "The distance to the next band is the least at one k-point, among the states within 0.1 eV of the edge.", "Spin–orbit coupling on its heavy atoms can change the masses markedly.", "Coordinates of k are in the reciprocal axes of the conventional cell.", "The remaining notes are on the crystal's structure and ground state.", "Without spin–orbit coupling, the gap in r²SCAN of a compound of Pb, Bi or Po can be far wider than the real one, as it is in PbTe and Bi₂Te₃.", "With spin–orbit coupling a gap in r²SCAN is usually too narrow, so it needn't be nearer the real one than the gap without."], "caution": "Some of these results are doubtful; see the notes after them.", "values": {"electron_mass_mₑ": 0.47, "electron_masses_by_direction_mₑ": {"along c": 0.21, "along a": 1.3, "along b": 1.3}, "electron_density_of_states_mass_mₑ": 1.2, "effective_density_of_conduction_states_at_300_K_per_cm3": 3.1e+19, "conduction_bottom_at": "zone-boundary point k = (0.5, 0, 0.5)", "distance_to_the_next_conduction_band_eV": 1.26, "hole_mass_mₑ": 6.9, "hole_masses_by_direction_mₑ": {"along b": 4.7, "along c": 8.2, "along a": 9.6}, "hole_density_of_states_mass_mₑ": 12, "effective_density_of_valence_states_at_300_K_per_cm3": 9.8e+20, "valence_top_at": "near k = (0.3, 0, 0)", "distance_to_the_next_valence_band_eV": 0.05}, "structure": {"cell": {"a": 3.9, "b": 7.196, "c": 9.411}, "sites": [["Bi", "4i", 0, 0, 0.2664], ["Br", "2b", 0, 0.5, 0.5], ["F", "2c", 0.5, 0.5, 0], ["F", "8l", 0, 0.3213, 0.1796]], "relaxed_in": "r²SCAN", "starting_structure": "a calculated one from the Alexandria database"}, "ground_state": {"method": "r²SCAN", "program": "dft", "energy_above_hull_meV_per_atom": 34, "magnetic_order": "none"}, "notes_on_the_results": {"notes": ["HSE06 puts the valence top at zone-boundary point k = (0, 0, 1), so the holes' masses may differ from these.", "With spin–orbit coupling the conduction bottom is at Γ, so the electrons' masses may differ from these.", "With spin–orbit coupling the valence top is at Γ, so the holes' masses may differ from these."], "on_the_method": {"known_error": "We have no test on bands as narrow as its holes', whose masses depend strongly on the functional, and whose real carriers often hop as small polarons."}}, "run_times": {"this_property": ["r²SCAN single point with band energies, 2 runs (8 atoms, 72 k-points): 5 s (bands at 1 k-point) and 10 s (bands at 78 k-points) on 4 vCPUs (Intel Xeon).", "r²SCAN single point with band energies, 4 runs (8 atoms, 72 k-points): from 5 s (bands at 259 k-points) to 14 s (bands at 320 k-points) on 16 vCPUs, summing to 36 s.", "BoltzTraP2, band interpolation and Boltzmann transport (8 atoms, 4 bands, 583 irreducible k-points): 7 s on 4 vCPUs (AMD EPYC).", "Together these used 11 vCPU-minutes."]}}